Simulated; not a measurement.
{"formula": "La2H5", "space_group": "I4_1/amd", "property": "electric field gradients and quadrupole couplings", "method": {"name": "r²SCAN", "program": "dft", "known_error": "In our tests on 74 crystals, 83 quadrupole couplings of various elements lay typically 10% from the measured ones, and within 25% four times in five, though small ones can be far off."}, "notes": ["The gradients are for atoms at rest. Vzz is the tensor's principal value of largest size. A coupling is the size of eQVzz/h, for the isotope's tabulated quadrupole moment Q (Stone, IAEA, INDC(NDS)-0833, 2021). A site's number counts its element's sites in the structure's order.", "Our tests had no ²H."], "caution": "Some of these results are doubtful; see the notes after them.", "structure": {"origin_choice": 2, "cell": {"a": 5.593, "c": 11.325}, "sites": [["La", "8e", 0, 0.25, 0.1209], ["H", "4a", 0, 0.75, 0.125], ["H", "16f", 0.2695, 0, 0]], "relaxed_in": "r²SCAN", "starting_structure": "a calculated one from the Materials Project"}, "values": {"sites": {"La": {"Vzz_1e21_V_per_m2": 3.35, "asymmetry": 0.49, "Vzz_axis": "at right angles to c", "isotope": "139La", "quadrupole_coupling_size_MHz": 16.7, "highest_NQR_line_MHz": 3.48}, "H1": {"Vzz_1e21_V_per_m2": -0.02}, "H2": {"Vzz_1e21_V_per_m2": -0.12, "asymmetry": 0.89, "isotope": "2H", "quadrupole_coupling_size_MHz": 0.0086, "highest_NQR_line_MHz": 0.0083}}}, "ground_state": {"method": "r²SCAN", "program": "dft", "energy_above_hull_meV_per_atom": 0, "magnetic_order": "none"}, "notes_on_the_results": {"notes": ["At H1 and H2, a coarser mesh of k-points may change the gradient by up to a quarter, or by 0.04 × 10²¹ V/m² where it is small.", "At H1 the asymmetry comes out as 0.00, and 2H's coupling and highest NQR line as 0.0011 and 0.0008 MHz. Only Vzz is given as a value, and it shows only that the gradient is near zero, since in a metal so small a one may be mostly the k-mesh's noise.", "Where the asymmetry is near 1, Vzz's sign and axis say little.", "The remaining notes are on the crystal's structure and ground state.", "The crystal's relaxation began in space group I4_1md with 14 atoms in the primitive cell, and ended within 0.03 Å of the higher symmetry of space group I4_1/amd."]}, "run_times": {"this_property": ["r²SCAN single point with electric field gradients (14 atoms, 1,024 k-points): 6 s on 16 vCPUs (AMD EPYC).", "r²SCAN single point with electric field gradients (14 atoms, 600 k-points): 10 s on 4 vCPUs (AMD EPYC).", "Together these used 2.3 vCPU-minutes."]}}